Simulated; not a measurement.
{"formula": "RbGaCl4", "space_group": "Pnma", "property": "infrared spectrum", "method": {"name": "r²SCAN+rVV10, from the harmonic vibrations at Γ and the Born charges, with the response to a field in r²SCAN", "program": "dft", "known_error": "In our tests of r²SCAN on 200 measured infrared and Raman lines of 41 crystals, half of the frequencies were within 1.6% and nine in ten within 7%, soft ones worst, but no intensity was compared with a measurement."}, "notes": ["By symmetry, the optical modes are 11Ag + 7B1g + 11B2g + 7B3g, seen in Raman spectra alone; 10B1u + 6B2u + 10B3u, seen in infrared spectra alone; and 7Au, seen in neither.", "Only a few kinds of bond are examined in naming a mode's motion, so it may also stretch others.", "The lines are at their harmonic, transverse frequencies, and a negative one is imaginary. Stability away from Γ wasn't calculated. Intensities are areas, averaged over directions and for a mole of the formula as it's written. A relative one has the largest as 100, and is null where symmetry forbids the line. Brackets give the direction of the field that is absorbed. Only the main shares of the kinetic energy are given.", "The remaining notes are on the crystal's structure and ground state.", "The gap of a halide in r²SCAN+rVV10 is typically 25 to 35% too narrow, by our tests."], "caution": "Some of these results are doubtful; see the notes after them.", "structure": {"cell": {"a": 10.961, "b": 6.985, "c": 9.237}, "sites": [["Rb", "4c", 0.1835, 0.25, 0.181], ["Ga", "4c", 0.0696, 0.25, 0.6892], ["Cl", "4c", 0.2321, 0.25, 0.5541], ["Cl", "4c", 0.4012, 0.25, 0.9349], ["Cl", "8d", 0.077, -0.0008, 0.8298]], "relaxed_in": "r²SCAN+rVV10", "starting_structure": "a measured one from the Crystallography Open Database"}, "values": {"infrared_active_lines": 26, "strongest_line_cm-1": null, "as_calculated_for_the_unstable_structure": {"strongest_line_cm-1": 366, "its_intensity_km_per_mol": 160, "total_intensity_km_per_mol": 645, "highest_polar_longitudinal_frequency_cm-1": 410, "lines": [{"frequency_cm-1": -27, "symmetry": "B2u (∥ b)", "relative_intensity": 6, "raman_active": false, "kinetic_energy": "Cl 78%, Rb 21%", "motion": "turns GaCl₄ groups"}, {"frequency_cm-1": -17, "symmetry": "B1g", "relative_intensity": null, "raman_active": true, "kinetic_energy": "Cl 51%, Rb 43%"}, {"frequency_cm-1": -14, "symmetry": "B3g", "relative_intensity": null, "raman_active": true, "kinetic_energy": "Rb 51%, Cl 48%"}, {"frequency_cm-1": 14, "symmetry": "Au", "relative_intensity": null, "raman_active": false, "kinetic_energy": "Rb 65%, Cl 35%"}, {"frequency_cm-1": 17, "symmetry": "B3u (∥ a)", "relative_intensity": 2, "raman_active": false, "kinetic_energy": "Cl 79%, Rb 20%", "motion": "turns GaCl₄ groups"}, {"frequency_cm-1": 23, "symmetry": "Ag", "relative_intensity": null, "raman_active": true, "kinetic_energy": "Cl 66%, Rb 31%", "motion": "turns GaCl₄ groups"}, {"frequency_cm-1": 26, "symmetry": "B1u (∥ c)", "relative_intensity": 5, "raman_active": false, "kinetic_energy": "Cl 66%, Rb 22%"}, {"frequency_cm-1": 33, "symmetry": "Au", "relative_intensity": null, "raman_active": false, "kinetic_energy": "Cl 97%", "motion": "turns GaCl₄ groups"}, {"frequency_cm-1": 33, "symmetry": "B2g", "relative_intensity": null, "raman_active": true, "kinetic_energy": "Rb 49%, Cl 33%, Ga 18%"}, {"frequency_cm-1": 35, "symmetry": "B1g", "relative_intensity": null, "raman_active": true, "kinetic_energy": "Cl 82%", "motion": "turns GaCl₄ groups"}, {"frequency_cm-1": 39, "symmetry": "Ag", "relative_intensity": null, "raman_active": true, "kinetic_energy": "Rb 51%, Cl 36%"}, {"frequency_cm-1": 43, "symmetry": "B3g", "relative_intensity": null, "raman_active": true, "kinetic_energy": "Cl 60%, Ga 33%", "motion": "shifts GaCl₄ groups"}, {"frequency_cm-1": 44, "symmetry": "Au", "relative_intensity": null, "raman_active": false, "kinetic_energy": "Cl 76%, Ga 23%", "motion": "shifts GaCl₄ groups"}, {"frequency_cm-1": 48, "symmetry": "B3u (∥ a)", "relative_intensity": 0, "raman_active": false, "kinetic_energy": "Rb 71%, Cl 23%"}, {"frequency_cm-1": 50, "symmetry": "B3g", "relative_intensity": null, "raman_active": true, "kinetic_energy": "Cl 77%, Rb 22%", "motion": "turns GaCl₄ groups"}, {"frequency_cm-1": 51, "symmetry": "B2g", "relative_intensity": null, "raman_active": true, "kinetic_energy": "Cl 65%, Rb 23%"}, {"frequency_cm-1": 55, "symmetry": "B2u (∥ b)", "relative_intensity": 11, "raman_active": false, "kinetic_energy": "Cl 62%, Rb 35%"}, {"frequency_cm-1": 59, "symmetry": "B3u (∥ a)", "relative_intensity": 0, "raman_active": false, "kinetic_energy": "Cl 53%, Ga 31%, Rb 16%", "motion": "shifts GaCl₄ groups"}, {"frequency_cm-1": 59, "symmetry": "Ag", "relative_intensity": null, "raman_active": true, "kinetic_energy": "Rb 52%, Cl 30%, Ga 18%"}, {"frequency_cm-1": 61, "symmetry": "Ag", "relative_intensity": null, "raman_active": true, "kinetic_energy": "Cl 47%, Rb 32%, Ga 21%", "motion": "shifts GaCl₄ groups"}, {"frequency_cm-1": 62, "symmetry": "B2g", "relative_intensity": null, "raman_active": true, "kinetic_energy": "Cl 48%, Rb 38%"}, {"frequency_cm-1": 62, "symmetry": "B1g", "relative_intensity": null, "raman_active": true, "kinetic_energy": "Cl 44%, Rb 41%"}, {"frequency_cm-1": 63, "symmetry": "B1u (∥ c)", "relative_intensity": 10, "raman_active": false, "kinetic_energy": "Rb 49%, Cl 34%, Ga 17%"}, {"frequency_cm-1": 65, "symmetry": "Au", "relative_intensity": null, "raman_active": false, "kinetic_energy": "Cl 66%, Rb 32%", "motion": "turns GaCl₄ groups"}, {"frequency_cm-1": 68, "symmetry": "B3g", "relative_intensity": null, "raman_active": true, "kinetic_energy": "Cl 82%, Rb 17%", "motion": "turns GaCl₄ groups"}, {"frequency_cm-1": 70, "symmetry": "B1g", "relative_intensity": null, "raman_active": true, "kinetic_energy": "Cl 88%", "motion": "turns GaCl₄ groups"}, {"frequency_cm-1": 73, "symmetry": "B1u (∥ c)", "relative_intensity": 1, "raman_active": false, "kinetic_energy": "Rb 88%"}, {"frequency_cm-1": 74, "symmetry": "B2u (∥ b)", "relative_intensity": 3, "raman_active": false, "kinetic_energy": "Cl 82%", "motion": "turns GaCl₄ groups"}, {"frequency_cm-1": 76, "symmetry": "B2g", "relative_intensity": null, "raman_active": true, "kinetic_energy": "Cl 67%, Ga 24%", "motion": "shifts GaCl₄ groups"}, {"frequency_cm-1": 83, "symmetry": "B1u (∥ c)", "relative_intensity": 0, "raman_active": false, "kinetic_energy": "Cl 72%, Ga 22%"}, {"frequency_cm-1": 89, "symmetry": "B2g", "relative_intensity": null, "raman_active": true, "kinetic_energy": "Rb 70%, Cl 25%"}, {"frequency_cm-1": 94, "symmetry": "Ag", "relative_intensity": null, "raman_active": true, "kinetic_energy": "Cl 44%, Ga 28%, Rb 27%"}, {"frequency_cm-1": 94, "symmetry": "B3u (∥ a)", "relative_intensity": 11, "raman_active": false, "kinetic_energy": "Rb 60%, Cl 28%"}, {"frequency_cm-1": 114, "symmetry": "B1u (∥ c)", "relative_intensity": 2, "raman_active": false, "kinetic_energy": "Cl 96%", "motion": "bends GaCl₄ groups"}, {"frequency_cm-1": 115, "symmetry": "B2g", "relative_intensity": null, "raman_active": true, "kinetic_energy": "Cl 84%", "motion": "bends GaCl₄ groups"}, {"frequency_cm-1": 118, "symmetry": "Ag", "relative_intensity": null, "raman_active": true, "kinetic_energy": "Cl 96%", "motion": "bends GaCl₄ groups"}, {"frequency_cm-1": 120, "symmetry": "B2u (∥ b)", "relative_intensity": 1, "raman_active": false, "kinetic_energy": "Cl 99%", "motion": "bends GaCl₄ groups"}, {"frequency_cm-1": 121, "symmetry": "B3u (∥ a)", "relative_intensity": 0, "raman_active": false, "kinetic_energy": "Cl 98%", "motion": "bends GaCl₄ groups"}, {"frequency_cm-1": 125, "symmetry": "B3g", "relative_intensity": null, "raman_active": true, "kinetic_energy": "Cl 98%", "motion": "bends GaCl₄ groups"}, {"frequency_cm-1": 127, "symmetry": "B1g", "relative_intensity": null, "raman_active": true, "kinetic_energy": "Cl 96%", "motion": "bends GaCl₄ groups"}, {"frequency_cm-1": 127, "symmetry": "Au", "relative_intensity": null, "raman_active": false, "kinetic_energy": "Cl 79%, Ga 20%", "motion": "bends GaCl₄ groups"}, {"frequency_cm-1": 136, "symmetry": "Au", "relative_intensity": null, "raman_active": false, "kinetic_energy": "Cl 83%, Ga 17%", "motion": "bends GaCl₄ groups"}, {"frequency_cm-1": 141, "symmetry": "B2u (∥ b)", "relative_intensity": 15, "raman_active": false, "kinetic_energy": "Cl 68%, Ga 32%", "motion": "bends GaCl₄ groups"}, {"frequency_cm-1": 148, "symmetry": "B1g", "relative_intensity": null, "raman_active": true, "kinetic_energy": "Cl 73%, Ga 26%", "motion": "bends GaCl₄ groups"}, {"frequency_cm-1": 149, "symmetry": "B1u (∥ c)", "relative_intensity": 14, "raman_active": false, "kinetic_energy": "Cl 72%, Ga 26%", "motion": "bends GaCl₄ groups"}, {"frequency_cm-1": 149, "symmetry": "B3u (∥ a)", "relative_intensity": 0, "raman_active": false, "kinetic_energy": "Cl 69%, Ga 31%", "motion": "bends GaCl₄ groups"}, {"frequency_cm-1": 150, "symmetry": "B3g", "relative_intensity": null, "raman_active": true, "kinetic_energy": "Cl 71%, Ga 28%", "motion": "bends GaCl₄ groups"}, {"frequency_cm-1": 151, "symmetry": "Ag", "relative_intensity": null, "raman_active": true, "kinetic_energy": "Cl 82%, Ga 18%", "motion": "bends GaCl₄ groups"}, {"frequency_cm-1": 159, "symmetry": "Ag", "relative_intensity": null, "raman_active": true, "kinetic_energy": "Cl 71%, Ga 25%", "motion": "bends GaCl₄ groups"}, {"frequency_cm-1": 159, "symmetry": "B2g", "relative_intensity": null, "raman_active": true, "kinetic_energy": "Cl 75%, Ga 21%", "motion": "bends GaCl₄ groups"}, {"frequency_cm-1": 160, "symmetry": "B3u (∥ a)", "relative_intensity": 25, "raman_active": false, "kinetic_energy": "Cl 73%, Ga 24%", "motion": "bends GaCl₄ groups"}, {"frequency_cm-1": 166, "symmetry": "B1u (∥ c)", "relative_intensity": 0, "raman_active": false, "kinetic_energy": "Cl 78%, Ga 19%", "motion": "bends GaCl₄ groups"}, {"frequency_cm-1": 168, "symmetry": "B2g", "relative_intensity": null, "raman_active": true, "kinetic_energy": "Cl 79%, Ga 21%", "motion": "bends GaCl₄ groups"}, {"frequency_cm-1": 348, "symmetry": "B3u (∥ a)", "relative_intensity": 0, "raman_active": false, "kinetic_energy": "Cl 100%", "motion": "stretches Ga–Cl symmetrically"}, {"frequency_cm-1": 349, "symmetry": "B2g", "relative_intensity": null, "raman_active": true, "kinetic_energy": "Cl 100%", "motion": "stretches Ga–Cl symmetrically"}, {"frequency_cm-1": 353, "symmetry": "Ag", "relative_intensity": null, "raman_active": true, "kinetic_energy": "Cl 98%", "motion": "stretches Ga–Cl symmetrically"}, {"frequency_cm-1": 355, "symmetry": "B1u (∥ c)", "relative_intensity": 0, "raman_active": false, "kinetic_energy": "Cl 100%", "motion": "stretches Ga–Cl symmetrically"}, {"frequency_cm-1": 366, "symmetry": "Au", "relative_intensity": null, "raman_active": false, "kinetic_energy": "Cl 64%, Ga 36%", "motion": "stretches Ga–Cl antisymmetrically"}, {"frequency_cm-1": 366, "symmetry": "B2u (∥ b)", "relative_intensity": 100, "raman_active": false, "kinetic_energy": "Cl 64%, Ga 36%", "motion": "stretches Ga–Cl antisymmetrically"}, {"frequency_cm-1": 373, "symmetry": "B1g", "relative_intensity": null, "raman_active": true, "kinetic_energy": "Cl 64%, Ga 36%", "motion": "stretches Ga–Cl antisymmetrically"}, {"frequency_cm-1": 374, "symmetry": "B3g", "relative_intensity": null, "raman_active": true, "kinetic_energy": "Cl 64%, Ga 36%", "motion": "stretches Ga–Cl antisymmetrically"}, {"frequency_cm-1": 374, "symmetry": "B1u (∥ c)", "relative_intensity": 93, "raman_active": false, "kinetic_energy": "Cl 63%, Ga 37%", "motion": "stretches Ga–Cl antisymmetrically"}, {"frequency_cm-1": 375, "symmetry": "Ag", "relative_intensity": null, "raman_active": true, "kinetic_energy": "Cl 64%, Ga 36%", "motion": "stretches Ga–Cl antisymmetrically"}, {"frequency_cm-1": 381, "symmetry": "B3u (∥ a)", "relative_intensity": 44, "raman_active": false, "kinetic_energy": "Cl 64%, Ga 36%", "motion": "stretches Ga–Cl antisymmetrically"}, {"frequency_cm-1": 385, "symmetry": "Ag", "relative_intensity": null, "raman_active": true, "kinetic_energy": "Cl 66%, Ga 34%", "motion": "stretches Ga–Cl antisymmetrically"}, {"frequency_cm-1": 386, "symmetry": "B2g", "relative_intensity": null, "raman_active": true, "kinetic_energy": "Cl 61%, Ga 39%", "motion": "stretches Ga–Cl antisymmetrically"}, {"frequency_cm-1": 391, "symmetry": "B3u (∥ a)", "relative_intensity": 52, "raman_active": false, "kinetic_energy": "Cl 65%, Ga 35%", "motion": "stretches Ga–Cl antisymmetrically"}, {"frequency_cm-1": 400, "symmetry": "B1u (∥ c)", "relative_intensity": 4, "raman_active": false, "kinetic_energy": "Cl 61%, Ga 39%", "motion": "stretches Ga–Cl antisymmetrically"}, {"frequency_cm-1": 400, "symmetry": "B2g", "relative_intensity": null, "raman_active": true, "kinetic_energy": "Cl 64%, Ga 36%", "motion": "stretches Ga–Cl antisymmetrically"}]}}, "ground_state": {"method": "r²SCAN+rVV10", "program": "dft", "energy_above_hull_meV_per_atom": 0, "magnetic_order": "none"}, "notes_on_the_results": {"notes": ["The second strongest line, at 374 cm⁻¹, is 93% as strong as the strongest, so a small error could make them change places. No line or strength counts as a value, since the structure is unstable.", "The Born charges, as means over directions and each element's atoms, are 1.29 for Rb, 2.42 for Ga and −0.93 for Cl. A line's dipole needn't follow from the mean Born charges, since their principal values run from −1.60 to −0.57 for Cl.", "An imaginary frequency means that in r²SCAN+rVV10 the crystal would distort along that vibration. Moving the atoms along the vibration at 27i cm⁻¹ would lower the space group to Pna2_1."]}, "run_times": {"this_property": ["r²SCAN+rVV10 finite-difference Γ-point phonons with their ground state (24 atoms, 16 k-points): 3.0 min on 16 vCPUs (AMD EPYC).", "r²SCAN DFPT permittivity and Born charges with their ground state (24 atoms, 16 k-points, further k-points of its own for the field's response): 37 s on 16 vCPUs (AMD EPYC).", "Together these used 57 vCPU-minutes."]}}